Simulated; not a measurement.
{"property": "adsorption energy", "adsorbate": "WCl5", "adsorbate_name": "tungsten pentachloride", "adsorbate_formula": "Cl5W", "surface": "bare Cu(111)", "series": ["Adsorption of compounds of W on bare Cu(111), changing the ligands", "Adsorption of the compounds MCl5 on bare Cu(111), changing the central atom M", "Adsorption of WCl5 on the close-packed faces of bare metals, changing the metal", "Adsorption of WCl5 on the metals, nitrides and oxides that meet in selective deposition, changing the surface"], "definition": "The energy of the slab with one adsorbate, less those of the relaxed clean slab and the free adsorbate, so that a negative one means binding. It has no zero-point, thermal or spin–orbit term.", "method": "Plane-wave PAW DFT, with a dipole correction and Gaussian smearing of 0.2 eV, extrapolated to none. r²SCAN+rVV10 relaxed the slabs at a cutoff of 570 eV with a shifted 2×2 mesh, and their energies are single points with a shifted 4×4 mesh. rev-vdW-DF2 and vdW-DF2 each relaxed the lowest structure and its references again, with no search of its own (so a looser form may be lower in it) and with the slab scaled to its own lattice, at 510 eV (570 for vdW-DF2). The free adsorbate is in a box, at Γ with 0.01 eV of smearing. The DFT code's cutoffs are the middle of a smooth edge, and its single points have its search for lower electronic states. Its runs with the adsorbate are spin-polarised, with a free moment.", "slab": "The slab was cut from the bulk crystal, with 4 atomic layers. The lowest 2 are held at the bulk's places. Its cell has 64 Cu, and one adsorbate on one side, which is 1.14 per nm².", "search": "The learned potential PET-MAD with D3 and another learned potential proposed poses from 208 starts and 48 further moves. DFT took a few steps in 10 trials, and went on to relax 3. The search was for the whole molecule, and didn't look for its reactions, whose products may lie much lower. Starts were put in contact, so a barrier may lie between the gas and a structure here.", "known_errors": "Against 16 measured energies of NH₃ and small organic molecules on Cu, Ag, Au and Pt, r²SCAN+rVV10 failed our check. It missed them by 0.22 eV on average (31% of their mean), always binding too strongly, and changes between like cases by 0.22 eV (42%). The other methods' errors in the energies were 11% in rev-vdW-DF2, 34% in vdW-DF2 and 55% in RPBE (4 cases). None of those adsorbates had Cl or W. Against the RPA on its own structures, on Cu, Ru, Mo and TiN, r²SCAN+rVV10 bound molecules more strongly by 0.42 eV on average (44%, in 38 cases), and atoms and radicals by 0.45 eV (12%, in 17). rev-vdW-DF2 did so by 21% and 13%. In 70 random cases, two searches that were at least as thorough as this one differed by over 0.05 eV in five (by up to 1.2 eV, or about 50%), and in a sixth only one of them found a minimum with the molecule whole. So a lower structure is missed in a few per cent or more. In 25 cases, 1.3 to 2 times the area moved the energy by 0.02 eV on average (1%), and 0.19 at most. On ten metallic faces two more held layers moved CO's and O's energies by 0.06 eV on average (2%), and by 0.13 at most.", "adsorption_energy_eV": {"r²SCAN+rVV10": -2.82, "rev-vdW-DF2": -2.02, "vdW-DF2": -0.94}, "agreement": "The 3 functionals agree on the sign. They span 1.88 eV, or 67% of r²SCAN+rVV10's value.", "log10_of_the_desorption_rate_per_s": {"about": "Only an estimate, which takes the binding energy for the barrier. Its prefactor of 1e16 per second is assumed, and could be off by two or three powers of ten. Each 0.1 eV of error in the energy is about another, and r²SCAN+rVV10 mostly binds too strongly, so the true rate is probably higher, and may lie outside the range. A reaction may come first.", "150 °C": {"r²SCAN+rVV10": -18, "range_over_the_functionals": [-18, 5]}, "300 °C": {"r²SCAN+rVV10": -9, "range_over_the_functionals": [-9, 8]}}, "in_r²SCAN+rVV10": {"geometry": {"about": "A bond here is a distance within 0.4 Å of the sum of two covalent radii, or 0.3 Å with H.", "binding": "Its W is bonded to 3 Cu of the surface; 2 of its Cl are each bonded to 1 Cu of the surface; 2 of its Cl are each bonded to 2 Cu of the surface.", "bonds_to_the_surface": {"adsorbate W (which had bonds to 5 Cl) to surface Cu": {"ang": [2.55, 2.91, 2.91], "bond_index_ICOBI": [0.32, 0.13, 0.13]}, "adsorbate Cl (which had bonds to 1 W) to surface Cu": {"ang": [2.35, 2.35, 2.43, 2.44, 2.47, 2.47], "bond_index_ICOBI": [0.15, 0.15, 0.13, 0.13, 0.13, 0.12]}}, "height_of_its_lowest_Cl_over_the_outermost_Cu_ang": 2.15, "its_most_changed_bonds_free_and_adsorbed_ang": {"W–Cl": [[2.237, 2.511], [2.309, 2.508], [2.225, 2.398], [2.31, 2.398]]}, "largest_move_in_the_slab_but_for_H_ang": {"Cu": 0.15}, "shortest_distance_to_its_periodic_images_ang": 5.49}, "parts_of_the_energy_eV": {"straining_the_slab": 0.17, "straining_the_adsorbate": 1.87, "between_its_periodic_images_without_the_slab": -0.02, "joining_the_two_in_those_shapes": -4.84}, "rVV10's_term_within_the_whole_eV": -0.82, "bader_charges_e": {"net_on_the_adsorbate's_atoms": -1.04, "at_its_closest_bonds_before_and_after": {"adsorbate W (which had bonds to 5 Cl)": [2.25, 1.67], "adsorbate Cl (which had bonds to 1 W)": [-0.49, -0.55], "surface Cu": [-0.03, -0.13]}}, "dipole_of_the_free_adsorbate_debye": 0.58, "work_function_clean_and_covered_eV": [4.93, 5.69], "d_band_centre_of_the_clean_site_from_the_fermi_level_eV": {"Cu": -2.6}, "moments_muB": {"free_adsorbate": 1.0, "clean_slab": 0.0, "slab_with_the_adsorbate": 2.46, "of_which_on_the_adsorbate_by_hirshfeld": 2.27}, "vibrations": {"about": "Harmonic and unscaled. The slab is fixed but for atoms bonded to the adsorbate (unless 6.5 or more times as heavy as their partner), so some modes are partly the slab's. The zero-point change is with all of it fixed. The adsorbed list has only modes with over 12% of their kinetic energy on the adsorbate, so it may lack the Cu–W stretching against the surface, in which mostly the slab's lighter atom moves. Modes against the surface are rough, and those under 100 cm⁻¹ aren't listed.", "free_per_cm": [420, 410, 390, 362, 335, 188, 169, 166, 143, 108], "adsorbed_per_cm": [357, 281, 268, 238, 230, 226, 218, 214, 207, 200, 200, 199, 191, 180, 176, 138, 138, 136, 129, 128, 123, 121, 116, 116, 108, 107], "change_of_zero_point_energy_on_adsorption_eV": 0.0}, "structure": {"about": "In Å, from the slab's nearest atom, with z along the outward normal.", "cell_ang": [[10.07, 0.0, 0.0], [-5.035, 8.721, 0.0], [0.0, 0.0, 27.0]], "adsorbate": ["W 0.60 -1.81 2.19", "Cl -0.01 0.50 2.29", "Cl -1.72 -2.44 2.30", "Cl 1.23 -4.24 2.07", "Cl 3.02 -1.16 2.06", "Cl 0.94 -2.01 4.46"], "nearest_atoms_of_the_slab": ["Cu 0.00 0.00 0.00", "Cu -1.27 -2.20 0.00", "Cu 0.02 -4.41 -0.04", "Cu 2.56 -0.01 -0.04", "Cu 3.80 -2.20 -0.03", "Cu 2.53 -4.39 -0.03", "Cu 1.25 -2.19 -0.24", "Cu -3.78 -2.21 -0.12", "Cu -1.25 2.17 -0.12", "Cu 1.28 2.18 -0.10", "Cu -2.53 -4.40 -0.10", "Cu 1.26 -6.59 -0.13", "Cu 5.06 0.00 -0.13", "Cu -2.54 0.00 -0.13"]}}, "as_the_other_functionals_relaxed_it": {"rev-vdW-DF2": {"lattice_longer_by_percent": 1.3, "bond_from_its_W_to_Cu_ang": 2.56}, "vdW-DF2": {"lattice_longer_by_percent": 5.4, "binding": "Its W is bonded to 1 Cu of the surface; 4 of its Cl are each bonded to 1 Cu of the surface.", "bond_from_its_W_to_Cu_ang": 2.82}}, "orbital_levels_from_the_vacuum_eV": {"about": "An empty level within 1.2 eV of the vacuum is left out.", "r²SCAN+rVV10": {"free_adsorbate": {"highest_filled": -5.87, "lowest_empty": -5.34}}}, "runs_below": "They are those on the slab with its adsorbate, and any that ran out of memory. The references' had like inputs, and are left out with their warnings. The first steps were stopped after six on purpose, which the DFT code can call a failure.", "run_times": ["relaxations with a learned potential, and not DFT (70 atoms): 7 s on one shared H100.", "search for poses with the learned potential PET-MAD-S 1.6.0 and D3 (70 atoms): 1,210 s on 16 vCPUs (AMD EPYC).", "r²SCAN+rVV10 first steps from several poses in the DFT code, 3 runs (70 atoms): 962 to 1,537 s each on 8 vCPUs (AMD EPYC).", "r²SCAN+rVV10 relaxation (70 atoms): 459 s on 8 vCPUs (AMD EPYC).", "r²SCAN+rVV10 forces at displaced structures, for vibrations, in the DFT code, 2 runs (70 atoms): 9,225 to 11,488 s each on 8 vCPUs (AMD EPYC).", "r²SCAN+rVV10 single point, 3 runs (70 atoms): 297 to 693 s each on 32 vCPUs (AMD EPYC, Intel Xeon).", "rev-vdW-DF2 relaxation (70 atoms): 229 s on 8 vCPUs (AMD EPYC).", "rev-vdW-DF2 single point (70 atoms): 204 s on 32 vCPUs (AMD EPYC).", "vdW-DF2 relaxation (70 atoms): 998 s on 8 vCPUs (AMD EPYC).", "vdW-DF2 single point (70 atoms): 192 s on 32 vCPUs (AMD EPYC)."]}